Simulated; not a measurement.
{"formula": "Ba4ZnO", "space_group": "Cmcm", "property": "orbital make-up of the electronic states", "method": {"name": "r²SCAN, with Löwdin's projections of the states", "program": "our DFT code", "known_error": "In our tests on 61 crystals, our DFT code and VASP agreed within 0.05 eV on a centre and 1 point on a share nine times in ten, but another choice of orbitals often changes a share by 10 to 60% of itself, and typically moves a centre by 0.1 eV, or by 0.3 for an early metal's d and 0.7 for a metal's p."}, "notes": ["Our DFT code projects the states on free atoms' orbitals, made orthogonal by Löwdin's method, and our own script averages over energy, so counts and shares are approximate.", "A shell's centre is the mean energy of the middle 80% of its filled states, over all its element's atoms, and its marks are the means around their 10% and 90% points. Its count includes its share of the bonds, so a formally empty shell has one too.", "What a shell has below the lowest energy that is counted, as in the 2s bands of N, O and F, is left out, so its count can be short.", "In our tests against measurement (in arXiv:1505.05245 and arXiv:2007.11150), r²SCAN put the d states of Zn and Cd 1.6 to 3.2 eV too high.", "Energies are from the Fermi level, and states are counted down to −12 eV, or −17 for Ba 5p and Zn 3d. A shell may have gaps between its marks, so its centre is a mean and needn't be a level. Weight in a distant band can pull a mark far out, and the centre too.", "Densities of states are of both spins, and are converged to about 5%, except beside narrow peaks and in dips. Those at the Fermi level are averaged over about 0.1 eV, so beside a steep edge they take in its tail.", "The rest of the states lies in shells that aren't named, such as most elements' outer s, or in no orbital, as between the atoms. Most metals' empty p shells aren't projected on, so their neighbours' counts and shares take in part of that weight.", "The empty d shell of Ba is projected on for the shares, and not for the counts.", "The d shell of Ba is wide enough to take in part of the neighbours' states, so its weight at the Fermi level can be too high.", "These states are calculated without spin–orbit coupling, which would split Ba 5p."], "caution": "The crystal's structure or ground state is in some doubt; see the notes after the results.", "values": {"filled_shells": {"Ba 5p": {"electrons_per_atom": 5.9, "centre_eV": -14.44, "lower_mark_eV": -14.7, "upper_mark_eV": -14.0}, "Zn 3d": {"electrons_per_atom": 10.0, "centre_eV": -7.17, "lower_mark_eV": -7.2, "upper_mark_eV": -7.1}, "O 2p": {"electrons_per_atom": 5.3, "centre_eV": -4.05, "lower_mark_eV": -4.2, "upper_mark_eV": -3.8}}, "states_at_the_fermi_level_per_eV_per_atom": 0.57, "mean_states_per_eV_per_atom_in_ranges_from_the_fermi_level": {"−1.5 to 0 eV": 0.65, "−0.3 to 0 eV": 0.74, "0 to 0.3 eV": 0.56, "0 to 1.5 eV": 1.14}, "shares_at_the_fermi_level_percent": {"Ba 5d": 70, "O 2p": 1, "the rest": 29}, "states_at_the_fermi_level_per_eV_per_atom_of_its_element": {"Ba 5d": 0.6, "Zn 3d": 0.002, "O 2p": 0.039}}, "structure": {"cell": {"a": 10.494, "b": 9.307, "c": 11.026}, "sites": [["Ba", "8f", 0, 0.2184, 0.0548], ["Ba", "8g", 0.1887, 0.5238, 0.25], ["Zn", "4c", 0, 0.8795, 0.25], ["O", "4c", 0, 0.359, 0.25]], "relaxed_in": "r²SCAN", "starting_structure": "a calculated one from the Alexandria database"}, "ground_state": {"method": "r²SCAN", "program": "our DFT code", "energy_above_hull_meV_per_atom": 48, "magnetic_order": "antiferromagnetic"}, "notes_on_the_results": {"notes": ["Within 1.5 eV of the Fermi level the density of states, per eV and atom and averaged over about 0.1 eV, is highest (1.52) at +1.45 eV. Within 1.5 eV of the Fermi level it is lowest (0.36) at −1.35 eV.", "The remaining notes are on the crystal's structure and ground state.", "Only some starts reach its moments, and DFT often gives such a metal moments that the real one lacks, so this one's may not be real.", "In its magnetic order, a distortion strains the crystal by up to 0.8% and shifts atoms by up to 0.09 Å, which is averaged out in the structure that is given."]}, "run_times": {"this_property": ["Our DFT code, r²SCAN single point with density of states, 4 runs (24 atoms, 45 k-points, 360-point k-mesh for the density of states, spin-polarised): 5.5 to 19 min each on 16 vCPUs (AMD EPYC), summing to 52 min.", "Our DFT code, r²SCAN single point with density of states, 4 runs (24 atoms, 200 k-points, 360-point k-mesh for the density of states, spin-polarised): 20 to 41 min each on 32 vCPUs (Intel Xeon), summing to 2.1 h.", "Our DFT code, r²SCAN single point with density of states, with its SCF unconverged, 2 runs (24 atoms, 200 k-points, 360-point k-mesh for the density of states, spin-polarised): 73 to 94 min each on 16 vCPUs (AMD EPYC).", "Together these used 124 vCPU-hours.", "Of these, the runs added for the analysis of the shells (methods run: r²SCAN) used 59 vCPU-hours.", "Of these, the runs added for the analysis of the Fermi level (methods run: r²SCAN) used 65 vCPU-hours.", "A calculation may also rest on runs that weren't added for it."]}}